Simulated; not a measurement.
{"formula": "Sr2IrSn8", "space_group": "P4/mmm", "property": "orbital make-up of the electronic states", "method": {"name": "r²SCAN, with Löwdin's projections of the states", "program": "our DFT code", "known_error": "In our tests on 61 crystals, our DFT code and VASP agreed within 0.05 eV on a centre and 1 point on a share nine times in ten, but another choice of orbitals often changes a share by 10 to 60% of itself, and typically moves a centre by 0.1 eV, or by 0.3 for an early metal's d and 0.7 for a metal's p."}, "notes": ["Our DFT code projects the states on free atoms' orbitals, made orthogonal by Löwdin's method, and our own script averages over energy, so counts and shares are approximate.", "A shell's centre is the mean energy of the middle 80% of its filled states, over all its element's atoms, and its marks are the means around their 10% and 90% points. Its count includes its share of the bonds, so a formally empty shell has one too.", "Energies are from the Fermi level, and states are counted down to −12 eV, or −17 for Sn 5s and Sn 5p. A shell may have gaps between its marks, so its centre is a mean and needn't be a level. Weight in a distant band can pull a mark far out, and the centre too.", "Densities of states are of both spins, and are converged to about 5%, except beside narrow peaks and in dips. Those at the Fermi level are averaged over about 0.1 eV, so beside a steep edge they take in its tail.", "The rest of the states lies in shells that aren't named, such as most elements' outer s, or in no orbital, as between the atoms. Most metals' empty p shells aren't projected on, so their neighbours' counts and shares take in part of that weight.", "The empty d shell of Sr is projected on for the shares, and not for the counts.", "The d shell of Sr is wide enough to take in part of the neighbours' states, so its weight at the Fermi level can be too high.", "These states are calculated without spin–orbit coupling, which would split Ir 5d and Sn 5p.", "The remaining notes are on the crystal's structure and ground state.", "r²SCAN puts grey tin, the reference for Sn, about 0.1 eV per atom too far below white tin, the metal (against the real difference in Mehl et al., arXiv:2010.07168). So a metal's formation energy can be about 0.1 eV too high for each Sn atom, as our fit to measured intermetallics also finds, with a wide scatter. That changes its energy above the hull only where elemental Sn is a competing phase."], "values": {"filled_shells": {"Ir 5d": {"electrons_per_atom": 8.2, "centre_eV": -3.02, "lower_mark_eV": -5.1, "upper_mark_eV": -1.3}, "Sn 5s": {"electrons_per_atom": 1.6, "centre_eV": -7.04, "lower_mark_eV": -9.6, "upper_mark_eV": -2.2}, "Sn 5p": {"electrons_per_atom": 2.6, "centre_eV": -2.97, "lower_mark_eV": -7.5, "upper_mark_eV": -0.6}}, "states_at_the_fermi_level_per_eV_per_atom": 0.24, "mean_states_per_eV_per_atom_in_ranges_from_the_fermi_level": {"−1.5 to 0 eV": 0.47, "−0.3 to 0 eV": 0.37, "0 to 0.3 eV": 0.3, "0 to 1.5 eV": 0.41}, "shares_at_the_fermi_level_percent": {"Sn 5p": 62, "Sn 5s": 13, "Sr 4d": 13, "Ir 5d": 8, "the rest": 4}, "states_at_the_fermi_level_per_eV_per_atom_of_its_element": {"Sr 4d": 0.17, "Ir 5d": 0.21, "Sn 5s": 0.043, "Sn 5p": 0.2}}, "structure": {"cell": {"a": 4.769, "c": 12.734}, "sites": [["Sr", "2g", 0, 0, 0.3046], ["Ir", "1a", 0, 0, 0], ["Sn", "2e", 0, 0.5, 0.5], ["Sn", "2h", 0.5, 0.5, 0.302], ["Sn", "4i", 0, 0.5, 0.1176]], "relaxed_in": "r²SCAN", "starting_structure": "a calculated one from the Alexandria database"}, "ground_state": {"method": "r²SCAN", "program": "our DFT code", "energy_above_hull_meV_per_atom": 93, "magnetic_order": "none"}, "notes_on_the_results": {"notes": ["Within 1.5 eV of the Fermi level the density of states, per eV and atom and averaged over about 0.1 eV, is highest (0.60) at −0.85 eV. Within 1.5 eV of the Fermi level it is lowest (0.24) at the Fermi level."]}, "run_times": {"this_property": ["Our DFT code, r²SCAN single point with density of states, 2 runs (11 atoms, 192 k-points, 1,176-point k-mesh for the density of states): 24 to 25 s each on 16 vCPUs (AMD EPYC).", "Of these, the runs added for the analysis of the shells (methods run: r²SCAN) used 6.4 vCPU-minutes.", "Of these, the runs added for the analysis of the Fermi level (methods run: r²SCAN) used 6.7 vCPU-minutes.", "A calculation may also rest on runs that weren't added for it."]}}